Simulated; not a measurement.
{"formula": "PbAl2S4", "space_group": "Cccm", "property": "Bader charges", "method": {"name": "r²SCAN, with Bader's analysis of the density", "program": "our DFT code", "known_error": "In our tests on over 100 crystals, our DFT code's and VASP's mean charges of an element differed by 0.01 e in the median, and by about 0.3 e at most, in perchlorates, where our DFT code's match a calculation with all the electrons."}, "notes": ["A Bader charge is not an oxidation state: in a salt it's usually smaller, and in an alloy it also counts how the atoms share the space.", "Our own script averages the atoms' charges, and gives any maximum of the density on a bond between two like atoms of a non-metal or metalloid to those atoms.", "The values leave out spin–orbit coupling.", "The remaining notes are on the crystal's structure and ground state.", "A real form can lie above another if it is made at high pressure or temperature. DFT can also misrank two forms, as r²SCAN puts rutile above anatase, and hcp Co above bcc.", "The gap in r²SCAN is typically 20 to 30% too narrow, by our tests.", "With spin–orbit coupling a gap in r²SCAN is usually too narrow, so it needn't be nearer the real one than the gap without."], "structure": {"cell": {"a": 5.94, "b": 10.487, "c": 10.517}, "sites": [["Pb", "4a", 0, 0, 0.25], ["Al", "8l", 0.0011, 0.2611, 0], ["S", "8k", 0.25, 0.25, 0.1626], ["S", "8l", 0.2329, 0.912, 0]], "relaxed_in": "r²SCAN", "starting_structure": "a calculated one from the Materials Project"}, "values": {"mean_charges_e": {"Pb": 1.22, "Al": 2.35, "S": -1.48}, "mean_basin_volumes_Å3": {"Pb": 25.0, "Al": 5.1, "S": 31.6}}, "ground_state": {"method": "r²SCAN", "program": "our DFT code", "energy_above_hull_meV_per_atom": 12, "magnetic_order": "none"}, "notes_on_the_results": {"notes": ["The remaining notes are on the crystal's structure and ground state.", "The crystal lies 12 meV per atom above another structure of this formula, one built by analogy with a form of SrAl₂S₄, in space group Fddd."]}, "run_times": {"this_property": ["Our DFT code, r²SCAN single point with Bader charges (14 atoms, 120 k-points): 21 s on 4 vCPUs (AMD EPYC)."]}}